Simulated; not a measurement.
{"formula": "La2Rh5Ga4", "space_group": "Fmmm", "property": "plasma frequency and Fermi velocity", "method": {"name": "r²SCAN", "program": "The DFT code and BoltzTraP2 26.3.1", "known_error": "In our tests on 28 metals, its plasma frequencies missed the measured ones by 13% in the median and were mostly too high, most of all in the magnets Fe and FeSn, at 1.7 and 2.6 times the measured."}, "notes": ["BoltzTraP2 interpolated the bands from 1197 irreducible k-points. The sums over the Fermi surface are at 300 K, without spin–orbit coupling. The plasma frequency is Drude's, unscreened. All electrons are taken to have one mean free path λ, which isn't calculated. Correlations that make electrons heavier are left out."], "values": {"plasma_frequency_eV": 3.26, "rms_fermi_velocity_1e5_m_per_s": 4.3, "resistivity_times_mean_free_path_1e-16_ohm_m2": 21.8, "lowest_plasma_frequency_eV": 2.01, "highest_plasma_frequency_eV": 4.72, "resistivity_times_mean_free_path_along_best_axis_1e-16_ohm_m2": 11.7, "resistivity_times_mean_free_path_along_worst_axis_1e-16_ohm_m2": 48.5}, "structure": {"cell": {"a": 5.783, "b": 9.692, "c": 14.59}, "sites": [["La", "8i", 0, 0, 0.3732], ["Rh", "4a", 0, 0, 0], ["Rh", "8e", 0.25, 0.25, 0], ["Rh", "8f", 0.25, 0.25, 0.25], ["Ga", "16m", 0, 0.1585, 0.1298]], "relaxed_in": "r²SCAN", "starting_structure": "a calculated one from the Alexandria database"}, "ground_state": {"method": "r²SCAN", "program": "dft", "energy_above_hull_meV_per_atom": 35, "magnetic_order": "none"}, "notes_on_the_results": {"notes": ["The plasma frequency is 4.72 eV along c, 2.35 along b and 2.01 along a, with a root mean square of 3.26. On their own k-mesh, these sums have 0.41 states per eV and atom at the Fermi level.", "The resistivity times λ is 11.7 × 10⁻¹⁶ Ω m² along c, 31.4 along b and 48.5 along a, with a harmonic mean of 21.8."]}, "run_times": {"this_property": ["r²SCAN single point with band energies, 7 runs (11 atoms, 245 k-points): from 9 s (bands at 77 k-points) to 49 s (bands at 1,197 k-points) on 16 vCPUs (AMD EPYC), summing to 3.0 min.", "BoltzTraP2, band interpolation and Boltzmann transport, 4 runs (11 atoms): from 3 s (5 bands, 77 irreducible k-points) to 11 s (7 bands, 1,197 irreducible k-points) on 4 vCPUs (AMD EPYC), summing to 23 s.", "Together these used 49 vCPU-minutes."]}}